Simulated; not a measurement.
{"formula": "C22H28Cl6O9", "space_group": "R3m", "property": "Bader charges", "method": {"name": "r²SCAN+rVV10, with Bader's analysis of the density", "program": "our DFT code", "known_error": "In our tests on over 100 crystals, our DFT code's and VASP's mean charges of an element differed by 0.01 e in the median, and by about 0.3 e at most, in perchlorates, where our DFT code's match a calculation with all the electrons."}, "notes": ["Sites are numbered by element in the order of the structure's list, and are given only where an element's atoms differ by 0.05 e or more.", "A Bader charge is not an oxidation state: in a salt it's usually smaller, and in an alloy it also counts how the atoms share the space.", "Our own script averages the atoms' charges, and gives any maximum of the density on a bond between two like atoms of a non-metal or metalloid to those atoms.", "The remaining notes are on the crystal's structure and ground state.", "In a crystal of molecules, the gap in r²SCAN+rVV10 was typically 35 to 45% narrower than by G₀W₀ in our tests."], "structure": {"cell": {"a": 18.441, "c": 6.704}, "sites": [["C", "3a", 0, 0, 0], ["C", "9b", 0.1532, 0.8468, 0.7772], ["C", "18c", 0.0327, 0.1866, 0.6062], ["C", "18c", 0.0577, 0.2546, 0.7682], ["C", "18c", 0.0758, 0.2237, 0.4103], ["H", "3a", 0, 0, 0.8384], ["H", "9b", 0.1758, 0.8242, 0.6551], ["H", "18c", 0.023, 0.3508, 0.5133], ["H", "18c", 0.0334, 0.2223, 0.9105], ["H", "18c", 0.0527, 0.2494, 0.2987], ["H", "18c", 0.1858, 0.484, 0.2668], ["O", "9b", 0.0687, 0.9313, 0.668], ["O", "18c", 0.0233, 0.3065, 0.7263], ["Cl", "9b", 0.1851, 0.8149, 1.0003], ["Cl", "9b", 0.2807, 0.7193, 0.7523]], "relaxed_in": "r²SCAN+rVV10", "starting_structure": "a measured one from the Crystallography Open Database"}, "values": {"mean_charges_e": {"C": 0.3, "H": 0.2, "O": -1.17, "Cl": -0.26}, "charges_of_unlike_sites_e": {"C1": 0.37, "C2": 0.1, "C3": 0.51, "C4": 0.55, "C5": -0.07, "H1": 0.23, "H2": 0.07, "H3": 0.65, "H4": 0.06, "H5": 0.09, "H6": 0.05, "O1": -1.08, "O2": -1.22, "Cl1": -0.32, "Cl2": -0.2}, "mean_basin_volumes_Å3": {"C": 7.9, "H": 5.5, "O": 15.4, "Cl": 29.9}}, "ground_state": {"method": "r²SCAN+rVV10", "program": "our DFT code", "energy_above_hull_meV_per_atom": 286, "magnetic_order": "none"}, "notes_on_the_results": {"notes": ["The basins leave out 2% of the cell, where the density is under 0.001 electrons per bohr³.", "The remaining notes are on the crystal's structure and ground state.", "Its volume ends 5% smaller than in the measured structure from which it began. The calculation leaves out thermal and zero-point expansion."]}, "run_times": {"this_property": ["Our DFT code, r²SCAN+rVV10 single point with Bader charges (65 atoms, 56 k-points): 30 s on 16 vCPUs (AMD EPYC)."]}}